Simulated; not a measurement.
{"material": "amorphous SiO₂/largely crystalline HfO₂ with an oxide layer of 75% Sr and 25% Nb", "family": "dipole layers between amorphous silica and largely crystalline hafnia", "design": {"dopant": "Nb", "codopant": "Sr", "share": 75}, "added_cations_1e14_per_cm2": {"Nb": 1.81, "Sr": 5.44}, "method": "Learned potentials made this structure. NEP89 quenched the two films, and PET-MAD relaxed them, and then, with every mass set to 25 u, melted the middle of the stack at 5000 K, held it at 3200 K for 4.5 ps, cooled it to 1400 K in 9 ps and then to 100 K, and relaxed it. r²SCAN at 500 eV (PAW, Γ point, dipole correction) then relaxed it for up to 12 steps, towards 0.12 eV/Å. Atoms tagged 0 stayed where the potentials put them, and those tagged 2 moved as one body. The undoped stacks' and crystalline oxides' values were calculated beforehand in the DFT code, with the same PAW files. A threshold shift is the vacuum step of a blank, which is the same stack with a layer of HfO₂, less this stack's.", "check_against_measurements": "This method missed its check: for six elements, differences between mean shifts were 0.32 V off, where 0.25 was allowed and predicting no change gives 0.44. That supports a large change's direction, and not its size. The other quantities are unchecked. No measured shift was compared for Nb. Measured with Sr alone, in other stacks: the most negative of five caps of unknown dose (Kirsch et al., Applied Physics Letters, 2008), whose shifts were 0.25 to 0.6 V in size (Sivasubramani et al., VLSI Symposium 2007).", "limits": "There is no silicon channel, gate metal or fixed charge, and the layer was put at the interface by hand. The potentials have no explicit long-range electrostatics. PET-MAD's energies favour large dipoles more than r²SCAN's do, so it probably exaggerates differences between layers. The slab's free faces can set its gap. The melt's height is fixed by an assumed volume for each oxide, which the added thickness mostly repeats.", "note": "This is one small glass. Its step scatters from glass to glass by 0.6 to 1.2 V, depending on the layer, so only the mean of many is a prediction. A state's shares are as the DFT code divides it among the atoms, and another division would give other shares.", "zero_of_the_shifts": "The blank only adds HfO₂ to HfO₂, which should shift nothing, yet its vacuum step lies 0.26 ± 0.05 V from that of the stack with no layer, for an unknown cause. So the zero of these shifts is unsure by about that much, and those from the blank were mostly more negative than the measured ones.", "threshold_shift_of_all_cells_V": {"mean": -0.974, "standard_error": 0.083, "cells": 128, "mean_from_the_stack_with_no_layer": -0.709}, "r2SCAN": {"vacuum_step_hafnia_less_silica_eV": 0.622, "slab_gap_eV": 3.509, "highest_filled_state_shares": {"O": 0.95, "Si": 0.0, "Hf": 0.05, "Nb": 0.0, "Sr": 0.0}, "lowest_empty_state_shares": {"O": 0.69, "Si": 0.22, "Hf": 0.0, "Nb": 0.01, "Sr": 0.08}, "threshold_shift_V": -2.245, "largest_force_left_eV_per_angstrom": 0.149, "dopants": {"Nb": {"effective_coordination_number": 4.61, "oxygen_bond_angstrom": 1.909, "share_of_its_oxygens_on_Si": 0.1, "share_of_its_oxygens_on_Hf": 0.6}, "Sr": {"effective_coordination_number": 4.72, "oxygen_bond_angstrom": 2.478, "share_of_its_oxygens_on_Si": 0.45, "share_of_its_oxygens_on_Hf": 0.45}}, "Si_O_Si_bridges": 45, "oxygens_on_one_Si": 6, "O_O_bonds": 0}, "structure_from_the_learned_potentials": {"cell_angstrom": [10.5, 10.5, 29.0], "elements": "O Si O Si O O O Si Si Si Si O O O O O O O Si O O O O O O O O Si Si O O O Si Si Si Si O O O O O Si O Si Si O O Si O O O Si Si Si O O Si O O O O O O O O O O Si Si O O Si O O O O Hf O Hf O Hf O O O O O O O Hf O O O O Hf O Hf Hf Hf Hf Hf O O O O O O O O Hf Hf O O O O O O O O Hf Hf O O Hf O Hf O O Hf O Hf O Hf O O Hf O Hf O Hf Hf O Hf O O Nb Sr Nb O O O O Sr Sr Sr O Sr O O O O Sr O O", "tags": "1110001101110111100011001101110100101100111100011110000000010000010000011221121111111212211212212211222212111121112221121222222221121121221211221111111111111111111", "positions_angstrom": [[8.343, 5.968, 11.902], [2.905, 2.404, 12.324], [6.612, 4.01, 11.952], [8.991, 2.382, 6.307], [5.299, 9.043, 7.206], [9.316, 6.219, 5.221], [9.049, 9.587, 14.291], [0.843, 2.137, 14.517], [4.609, 7.704, 7.789], [2.117, 5.024, 11.256], [7.703, 2.714, 11.63], [1.446, 10.456, 10.074], [9.418, 9.768, 7.568], [3.965, 1.835, 13.372], [7.089, 5.35, 9.678], [2.959, 6.478, 11.292], [4.33, 5.191, 9.509], [3.86, 3.095, 8.094], [1.38, 1.75, 6.666], [6.755, 5.609, 5.213], [1.411, 2.43, 12.976], [4.55, 7.751, 9.425], [10.026, 8.776, 5.22], [5.055, 3.831, 5.954], [7.53, 1.784, 12.871], [7.234, 2.21, 10.159], [8.08, 2.36, 7.661], [4.375, 6.512, 10.435], [9.634, 5.051, 11.248], [10.167, 8.699, 9.876], [10.437, 7.407, 7.418], [9.874, 2.699, 14.767], [5.292, 5.45, 5.887], [2.692, 6.386, 6.238], [2.608, 0.9, 9.435], [8.342, 5.941, 8.847], [5.633, 6.454, 11.5], [9.668, 5.536, 9.702], [0.071, 2.704, 6.579], [8.96, 0.892, 5.602], [1.956, 4.405, 9.759], [10.5, 9.78, 13.639], [0.622, 5.313, 11.858], [10.381, 10.222, 10.436], [9.948, 10.167, 6.07], [8.339, 5.241, 7.406], [8.464, 3.611, 5.388], [7.832, 1.316, 8.948], [1.793, 2.459, 15.791], [10.279, 10.12, 12.042], [0.78, 8.377, 13.995], [4.161, 2.634, 6.572], [5.199, 0.071, 7.721], [8.218, 5.172, 5.787], [0.951, 0.298, 6.068], [2.693, 2.35, 5.9], [10.4, 7.28, 5.788], [2.547, 5.174, 7.331], [3.906, 0.121, 8.699], [9.193, 0.658, 9.728], [8.208, 7.57, 8.687], [5.4, 6.366, 7.254], [3.919, 6.022, 5.204], [6.625, 0.3, 8.428], [1.715, 1.569, 8.229], [3.022, 1.812, 10.754], [4.995, 1.237, 6.595], [9.597, 8.398, 8.418], [3.162, 4.442, 8.659], [3.12, 7.67, 7.132], [1.366, 6.71, 5.386], [6.882, 5.438, 11.265], [6.041, 6.401, 16.432], [1.813, 9.701, 23.792], [1.814, 6.203, 23.796], [0.127, 6.162, 20.091], [3.928, 4.405, 19.652], [1.812, 2.7, 23.793], [6.567, 9.729, 18.505], [2.158, 7.988, 18.306], [3.975, 0.996, 19.657], [2.507, 4.425, 18.07], [2.512, 0.936, 18.014], [5.306, 6.234, 20.093], [7.751, 0.866, 18.138], [4.218, 4.453, 21.783], [7.574, 7.949, 18.245], [9.468, 4.459, 21.782], [2.964, 7.952, 23.368], [5.349, 9.761, 20.135], [0.078, 9.626, 19.994], [9.472, 7.951, 21.783], [7.022, 2.732, 16.245], [2.961, 0.951, 23.365], [6.739, 0.954, 21.979], [1.338, 6.095, 18.384], [0.378, 9.701, 22.263], [5.629, 6.203, 22.267], [3.766, 7.981, 19.703], [9.09, 7.86, 19.644], [9.465, 0.958, 21.78], [1.493, 4.453, 21.978], [9.505, 9.705, 23.731], [9.503, 2.706, 23.732], [8.047, 6.172, 19.992], [9.506, 6.203, 23.738], [10.475, 4.349, 18.037], [0.828, 0.462, 14.393], [1.3, 9.846, 18.419], [9.192, 4.452, 19.666], [6.743, 4.454, 21.977], [5.206, 1.009, 18.045], [0.129, 2.75, 20.105], [5.019, 8.112, 18.132], [4.215, 0.952, 21.782], [7.066, 6.202, 23.796], [4.256, 9.704, 23.74], [2.819, 9.788, 19.917], [6.59, 2.726, 18.224], [8.21, 0.953, 23.364], [2.809, 6.159, 19.865], [4.256, 6.2, 23.736], [8.215, 7.952, 23.367], [1.498, 7.952, 21.977], [2.961, 4.45, 23.367], [7.062, 2.705, 23.794], [6.746, 7.951, 21.978], [5.625, 2.704, 22.266], [7.064, 9.702, 23.793], [9.147, 0.982, 19.672], [0.291, 9.449, 16.654], [5.626, 9.702, 22.268], [8.062, 2.726, 19.77], [8.089, 9.688, 19.942], [0.376, 2.703, 22.264], [5.328, 2.66, 20.127], [8.213, 4.453, 23.366], [1.49, 0.952, 21.976], [1.352, 2.719, 18.335], [0.378, 6.204, 22.267], [2.773, 2.67, 19.835], [6.507, 6.155, 18.439], [4.22, 7.958, 21.786], [4.252, 2.702, 23.735], [5.31, 8.118, 16.002], [7.65, 7.902, 13.544], [10.464, 7.72, 15.936], [5.367, 7.726, 14.154], [9.139, 3.532, 11.436], [1.319, 6.463, 16.066], [6.437, 9.589, 16.27], [9.003, 4.504, 16.046], [5.925, 2.95, 14.167], [8.74, 0.813, 15.936], [3.088, 4.075, 12.133], [2.854, 7.205, 14.083], [5.277, 4.374, 18.188], [10.449, 1.116, 18.127], [7.794, 4.582, 18.103], [10.085, 7.263, 17.862], [3.473, 0.701, 15.791], [9.001, 6.836, 15.216], [3.546, 8.738, 15.809]]}, "structure_after_r2SCAN": {"cell_angstrom": [10.5, 10.5, 29.0], "elements": "O Si O Si O O O Si Si Si Si O O O O O O O Si O O O O O O O O Si Si O O O Si Si Si Si O O O O O Si O Si Si O O Si O O O Si Si Si O O Si O O O O O O O O O O Si Si O O Si O O O O Hf O Hf O Hf O O O O O O O Hf O O O O Hf O Hf Hf Hf Hf Hf O O O O O O O O Hf Hf O O O O O O O O Hf Hf O O Hf O Hf O O Hf O Hf O Hf O O Hf O Hf O Hf Hf O Hf O O Nb Sr Nb O O O O Sr Sr Sr O Sr O O O O Sr O O", "tags": "1110001101110111100011001101110100101100111100011110000000010000010000011221121111111212211212212211222212111121112221121222222221121121221211221111111111111111111", "positions_angstrom": [[8.222, 6.011, 11.814], [2.741, 2.333, 12.3], [6.389, 4.085, 11.829], [8.991, 2.382, 6.307], [5.299, 9.043, 7.206], [9.316, 6.219, 5.221], [8.572, 9.581, 13.664], [0.544, 1.882, 14.381], [4.609, 7.704, 7.789], [1.999, 4.97, 11.195], [7.471, 2.767, 11.716], [1.452, 10.348, 9.922], [9.418, 9.768, 7.568], [3.833, 1.852, 13.338], [7.036, 5.353, 9.582], [2.84, 6.424, 11.204], [4.307, 5.204, 9.501], [3.86, 3.095, 8.094], [1.38, 1.75, 6.666], [6.755, 5.609, 5.213], [1.239, 2.224, 12.892], [4.453, 7.776, 9.405], [10.026, 8.776, 5.22], [5.055, 3.831, 5.954], [7.16, 1.985, 13.02], [7.188, 2.155, 10.219], [8.08, 2.36, 7.661], [4.281, 6.536, 10.415], [9.502, 5.043, 11.279], [10.138, 8.694, 9.872], [10.437, 7.407, 7.418], [9.594, 2.504, 14.542], [5.292, 5.45, 5.887], [2.692, 6.386, 6.238], [2.594, 0.865, 9.412], [8.342, 5.941, 8.847], [5.603, 6.56, 11.371], [9.628, 5.474, 9.712], [0.071, 2.704, 6.579], [8.96, 0.892, 5.602], [1.913, 4.353, 9.702], [10.145, 9.654, 13.426], [0.524, 5.272, 11.839], [10.387, 10.242, 10.342], [9.948, 10.167, 6.07], [8.339, 5.241, 7.406], [8.464, 3.611, 5.388], [7.814, 1.338, 8.97], [1.496, 2.222, 15.639], [10.336, 10.252, 11.914], [0.256, 8.173, 13.71], [4.161, 2.634, 6.572], [5.199, 0.071, 7.721], [8.218, 5.172, 5.787], [0.951, 0.298, 6.068], [2.693, 2.35, 5.9], [10.4, 7.28, 5.788], [2.547, 5.174, 7.331], [3.906, 0.121, 8.699], [9.212, 0.694, 9.64], [8.208, 7.57, 8.687], [5.4, 6.366, 7.254], [3.919, 6.022, 5.204], [6.625, 0.3, 8.428], [1.715, 1.569, 8.229], [2.936, 1.771, 10.732], [4.995, 1.237, 6.595], [9.597, 8.398, 8.418], [3.162, 4.442, 8.659], [3.12, 7.67, 7.132], [1.366, 6.71, 5.386], [6.789, 5.475, 11.156], [5.609, 5.855, 15.951], [1.291, 9.278, 23.304], [1.292, 5.78, 23.308], [-0.392, 5.752, 19.617], [3.412, 4.021, 19.189], [1.289, 2.277, 23.304], [6.134, 9.34, 18.033], [1.647, 7.586, 17.787], [3.477, 0.556, 19.184], [2.06, 4.095, 17.6], [2.117, 0.48, 17.524], [4.781, 5.831, 19.614], [7.321, 0.475, 17.588], [3.696, 4.03, 21.294], [7.064, 7.537, 17.756], [8.946, 4.035, 21.293], [2.442, 7.528, 22.88], [4.85, 9.304, 19.617], [-0.43, 9.201, 19.488], [8.949, 7.528, 21.295], [6.28, 2.434, 15.842], [2.438, 0.528, 22.877], [6.217, 0.53, 21.491], [0.844, 5.69, 17.93], [-0.144, 9.278, 21.774], [5.107, 5.779, 21.779], [3.247, 7.566, 19.236], [8.576, 7.441, 19.18], [8.942, 0.534, 21.292], [0.971, 4.03, 21.49], [8.982, 9.282, 23.242], [8.98, 2.282, 23.244], [7.534, 5.753, 19.515], [8.984, 5.78, 23.25], [10.021, 3.937, 17.562], [0.477, 0.227, 14.329], [0.824, 9.476, 17.936], [8.734, 4.01, 19.203], [6.221, 4.031, 21.488], [4.777, 0.536, 17.588], [-0.387, 2.345, 19.629], [4.52, 7.627, 17.632], [3.692, 0.529, 21.294], [6.543, 5.779, 23.307], [3.733, 9.28, 23.252], [2.301, 9.365, 19.464], [6.092, 2.318, 17.856], [7.688, 0.53, 22.876], [2.278, 5.776, 19.43], [3.733, 5.777, 23.248], [7.692, 7.529, 22.878], [0.976, 7.529, 21.488], [2.438, 4.027, 22.878], [6.54, 2.282, 23.305], [6.223, 7.528, 21.49], [5.103, 2.281, 21.778], [6.542, 9.278, 23.305], [8.71, 0.587, 19.164], [-0.385, 9.042, 16.289], [5.104, 9.278, 21.779], [7.568, 2.288, 19.334], [7.582, 9.302, 19.451], [-0.147, 2.28, 21.775], [4.825, 2.226, 19.63], [7.69, 4.03, 22.878], [0.967, 0.529, 21.488], [0.938, 2.326, 17.768], [-0.145, 5.78, 21.778], [2.295, 2.258, 19.303], [6.031, 5.713, 18.003], [3.698, 7.535, 21.297], [3.73, 2.279, 23.246], [4.782, 7.631, 15.621], [7.016, 7.912, 13.372], [9.939, 7.347, 15.567], [4.704, 7.015, 13.825], [8.946, 3.558, 11.538], [0.781, 6.04, 15.595], [5.989, 9.065, 15.593], [8.556, 4.304, 15.644], [5.244, 3.676, 14.226], [7.908, 0.78, 15.183], [2.894, 4.019, 12.138], [2.249, 6.93, 13.786], [4.786, 3.972, 17.749], [10.065, 0.733, 17.674], [7.324, 4.131, 17.658], [9.517, 6.742, 17.395], [3.423, 0.458, 15.471], [8.452, 6.626, 14.74], [3.114, 8.474, 15.384]]}, "run_times": ["melt and quench of 2 cells with the learned potential PET-MAD, 64 runs (163 atoms): 3,030 to 8,620 s each on 4 vCPUs (AMD EPYC, Intel Xeon).", "r²SCAN relaxation, 128 runs (163 atoms): 146 to 1,236 s each on 16 vCPUs (AMD EPYC, Intel Xeon).", "HSE06 single point, 4 runs (163 atoms): 432 to 804 s each on 16 vCPUs (AMD EPYC)."]}